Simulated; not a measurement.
{"fragment": "Al(C2H5)3Cl", "formula": "AlC6H15Cl", "face": "D0₂₃-ZrAl₃(110)", "about": "Part of a network of reactions for the thermal atomic layer deposition of ZrAl3 on itself. The slab was cut from the crystal at rev-vdW-DF2's lattice (a = 4.007, c = 17.296 Å), and is 8.6 Å thick, with its lowest 57% of atoms held and Al outermost. In rev-vdW-DF2 it had the lowest surface energy of 26 endings of 5 low-index faces that aren't polar, each in its smallest cell, at chemical potentials midway between those of the film's equilibria with its two neighbouring solids. In rev-vdW-DF2's tests of this slab with Cl, CO and an adatom, a finer k-mesh than the energies' moved an energy of adsorption by up to 0.03 eV (1.9%), a wider cell (where the site was the same) by 0.01 eV (0.7%), and more held layers by 0.05 eV (3.6%), where the percentages are of those energies' mean size. The film is taken to be this form of the crystal, though it may grow in another, or be amorphous.", "method": "Plane-wave PAW DFT. rev-vdW-DF2 made the structures and vibrations, from starts that learned potentials proposed, and r²SCAN+rVV10, optB88-vdW and RPBE are single points on those structures. optB88-vdW is close kin to rev-vdW-DF2, so their agreement shows little, and RPBE has no dispersion, so it binds large fragments too weakly. A star marks what is adsorbed. Each fragment is alone in its cell on a clean face, where a film that grows is crowded and rough. Energies are electronic, with no zero-point energy unless they say so. The slab is Al66Zr18, with its lowest 48 atoms held, in a cell of 1.47 nm² by 30 Å, with a dipole correction. Its k-mesh is 2×2 shifted for structures and 3×3 shifted for energies, which are extrapolated from a Gaussian smearing of 0.2 eV. Each energy had a search for lower electronic states. rev-vdW-DF2's also tested for a magnet, and the other methods have spin only where it found one. Free molecules and solids were relaxed in rev-vdW-DF2 too, in cells and meshes of their own, and each method has one cutoff for them and the slab. Atoms count as bonded within 1.22 times the sum of their covalent radii plus 0.1 Å, and hollows of different stacking aren't told apart. Wavenumbers are with the slab held still, so by the reduced mass the stretch of a bond to one of its atoms is too low, by up to about half where that atom is much the lighter.", "search": "The learned potential PET-MAD relaxed 112 starts, which were made by docking it at random sites. It then tried 96 changes to the lowest. Another learned potential relaxed 144 more starts. DFT relaxed 5 of the proposed structures.", "known_errors": ["Against 9 binding energies of H, O and small molecules on Ru, Rh and Ir, derived from measurements, the mean absolute error was 0.33 eV (29% of the mean size) in rev-vdW-DF2, 0.49 (43%) in r²SCAN+rVV10, 0.33 (29%) in optB88-vdW and 0.29 (25%) in RPBE. In rev-vdW-DF2, all of them were too strong. RPBE's error is mostly that of NH₃ and two alkanes, which it binds too weakly or not at all. In rev-vdW-DF2, 7 differences between them of over 0.2 eV (0.61 on average) were 25% off, and 100% had the right sign. So rev-vdW-DF2 missed our pass mark (0.2 eV and 25%, with differences under 50% off and 85% right in sign). Trends between faces are barely tested. No measured case had a halogen, a precursor or a large ligand, or was on Mo or a compound.", "In all 26 whole reactions that were checked against tabulated enthalpies (of metal halides, carbonyls and RuO₄), all four methods put the way from the gaseous precursor to the film too far uphill, by a mean 1.6 to 1.9 eV a molecule (47% to 57% of the mean size). Their spread doesn't show this error, and how it's shared among the steps is unknown.", "A random 75 early fragments were searched again, about three times as hard and from another seed. In rev-vdW-DF2 that found a state over 0.1 eV lower (3% of a mean formation energy) in 6 of them, by at most 0.8 eV. The larger ones among them had had about 50 to 65 starts on PET-MAD, where later ones have 112."], "first_starts_that_became_something_else_on_PET-MAD": {"Al(C2H5)2Cl* + C2H5*": 19, "Al(C2H5)3* + Cl*": 16, "Al(C2H5)2* + C2H5* + Cl*": 3, "Al(C2H5)Cl* + 2 C2H5*": 1}, "formation_energy_eV": {"reaction": "Al(solid) + 6 CH4(g) + HCl(g) → Al(C2H5)3Cl* + 5 H2(g)", "rev-vdW-DF2": 1.68, "r²SCAN+rVV10": 2.01, "optB88-vdW": 1.28, "RPBE": 3.47, "range": "2.19 eV, 104% of their mean size (0.73 eV without RPBE)", "signs": "agree"}, "in_rev-vdW-DF2": {"bonded": "C to 1 Al; Cl to 1 Al", "bonds_to_the_slab_Å": {"C9–Al(s)": [2.45], "Cl23–Al(s)": [2.35]}, "own_bonds_Å": {"Al1–C2": 1.98, "C2–C5": 1.54, "Al1–C9": 2.04, "C9–C12": 1.52, "Al1–C16": 1.98, "C16–C19": 1.54, "Al1–Cl23": 2.38}, "bader_charge_e": -0.91, "bader_charges_e": {"Al1": 2.27, "C2": -0.65, "C5": 0.03, "C9": -0.69, "C12": 0.03, "C16": -0.65, "C19": 0.03, "Cl23": -0.88}, "work_function_eV": {"clean": 4.21, "with_it": 4.41}, "largest_move_of_a_slab_atom_Å": 0.14, "poses_and_their_eV_above_it_on_the_structures_mesh": [["C to 1 Al; Cl to 1 Al", 0.0], ["C to 1 Al; Cl to 1 Al", 0.06], ["C to 1 Al; Cl to 1 Al", 0.09], ["Cl to 1 Al", 0.11]], "structure_Å": "Al1 0.00 0.00 3.95; C2 -1.16 1.38 4.77; H3 -0.53 2.11 5.30; H4 -1.79 0.92 5.55; C5 -2.06 2.11 3.75; H6 -2.68 2.90 4.21; H7 -2.76 1.41 3.25; H8 -1.46 2.59 2.96; C9 -0.98 -1.05 2.51; H10 -1.45 -0.19 1.98; H11 -0.10 -1.49 1.99; C12 -1.97 -2.07 3.05; H13 -1.46 -2.81 3.69; H14 -2.50 -2.66 2.27; H15 -2.75 -1.59 3.65; C16 1.37 -1.12 4.85; H17 0.88 -1.74 5.62; H18 2.06 -0.46 5.41; C19 2.15 -2.01 3.88; H20 2.93 -2.61 4.38; H21 1.50 -2.73 3.36; H22 2.66 -1.42 3.10; Cl23 1.31 1.28 2.44; Al(s) -1.01 -1.07 0.06; Al(s) 1.09 1.06 0.11"}, "run_times": ["a search for a fragment's poses with the learned potential PET-MAD (107 atoms): 901 s on 16 vCPUs (Intel Xeon).", "relaxations with a learned potential, and not DFT (107 atoms): 35 s on one shared H100.", "rev-vdW-DF2 relaxation of a slab, 6 runs (84 to 107 atoms): 34 to 672 s each on 16 vCPUs (AMD EPYC, Intel Xeon).", "rev-vdW-DF2 single point on a slab, with a search for lower electronic states, 3 runs (84 to 107 atoms): 39 to 880 s each on 16 vCPUs (AMD EPYC, Intel Xeon).", "r²SCAN+rVV10 single point on a slab, with a search for lower electronic states, 2 runs (84 to 107 atoms): 143 to 402 s each on 16 vCPUs (AMD EPYC, Intel Xeon).", "optB88-vdW single point on a slab, with a search for lower electronic states, 2 runs (84 to 107 atoms): 39 to 74 s each on 16 vCPUs (AMD EPYC).", "RPBE single point on a slab, with a search for lower electronic states, 2 runs (84 to 107 atoms): 42 to 52 s each on 16 vCPUs (AMD EPYC, Intel Xeon).", "rev-vdW-DF2 force constants of an adsorbate by finite differences in the DFT code, 4 runs (107 atoms): 465 to 1,971 s each on 16 vCPUs (AMD EPYC, Intel Xeon)."]}